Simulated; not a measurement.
{"formula": "C2H14F4N2O2V", "space_group": "P-1", "property": "refractive index and optical absorption", "method": {"name": "r²SCAN+U+rVV10 by independent particles, moved to HSE06's gap, without excitons, local fields, phonons or spin–orbit coupling", "program": "dft", "known_error": "We have no test on magnets, and in our tests on 54 other crystals with direct gaps over 1.2 eV, it missed the refractive index measured below the gap by 3% on average."}, "notes": ["In a magnet one shift for all transitions is crude, and those within an ion's own shell, which colour many such crystals, are missing.", "The onsets share the error of HSE06's gap. In our tests on seven magnetic oxides of Ti or V, HSE06's gap was 0.9 to 2.2 eV wider than the measured one.", "Coordinates of k are in the reciprocal axes of the conventional cell.", "The remaining notes are on the crystal's structure and ground state.", "r²SCAN+U+rVV10 can choose the wrong magnetic order, or give one to a crystal that really has none.", "A U can give moments to a compound with one d electron that really has none, as it does the metal SrVO₃, and VO₂, whose ions really pair."], "caution": "The crystal's structure or ground state is in some doubt; see the notes after the results.", "structure": {"cell": {"a": 6.875, "b": 7.689, "c": 7.846, "alpha": 111.1, "beta": 90.63, "gamma": 90.76}, "sites": [["N", "2i", 0.2217, 0.3167, 0.0391], ["N", "2i", 0.2575, 0.7928, 0.3989], ["H", "2i", 0.1274, 0.7196, 0.3586], ["H", "2i", 0.145, 0.3772, 0.4252], ["H", "2i", 0.1672, 0.0693, 0.537], ["H", "2i", 0.156, 0.0374, 0.8755], ["H", "2i", 0.1284, 0.3199, 0.1413], ["H", "2i", 0.1486, 0.3661, 0.9506], ["H", "2i", 0.1593, 0.9922, 0.2933], ["H", "2i", 0.3009, 0.7822, 0.5208], ["H", "2i", 0.3858, 0.1257, 0.8352], ["H", "2i", 0.3583, 0.7208, 0.3041], ["H", "2i", 0.3528, 0.0685, 0.0329], ["H", "2i", 0.3399, 0.4042, 0.0946], ["H", "2i", 0.3747, 0.3727, 0.4175], ["H", "2i", 0.3843, 0.0492, 0.412], ["V", "2i", 0.2555, 0.6072, 0.7828], ["C", "2i", 0.2404, 0.9888, 0.4117], ["C", "2i", 0.2831, 0.1232, 0.9385], ["O", "2i", 0.239, 0.7209, 0.9983], ["O", "2i", 0.2644, 0.4483, 0.4777], ["F", "2i", 0.0473, 0.7283, 0.6985], ["F", "2i", 0.0698, 0.4066, 0.7604], ["F", "2i", 0.4406, 0.7555, 0.7067], ["F", "2i", 0.4638, 0.4444, 0.7891]], "relaxed_in": "r²SCAN+U+rVV10 (U = 1 eV on V)", "starting_structure": "a measured one from the Crystallography Open Database"}, "values": {"refractive_index_at_long_wavelengths": 1.54, "electronic_permittivity": 2.36, "refractive_index_at_589_nm": 1.55, "refractive_index_at_589_nm_by_polarisation": {"at 12° from b": 1.5, "nearly perpendicular to the bc plane": 1.52, "at 32° from c": 1.63}, "birefringence_at_long_wavelengths": 0.12, "birefringence_at_589_nm": 0.128, "abbe_number": 65, "onset_of_direct_absorption_at_1_per_μm_eV": 6.87, "onset_above_band_gap_eV": 2.43, "onset_of_direct_absorption_at_10_per_μm_eV": 6.96, "direct_absorption_at_589_nm_per_μm": 0, "efficiency_of_an_ideal_solar_cell_0.5_μm_thick_by_direct_absorption_percent": 0.0}, "ground_state": {"method": "r²SCAN+U+rVV10", "program": "dft", "energy_above_hull_meV_per_atom": 61, "magnetic_order": "ferromagnetic", "kind_of_order_is_decided_in_this_method": false}, "notes_on_the_results": {"notes": ["Every transition is moved up by 1.82 eV, which makes the least direct gap 4.44 eV, as in HSE06. That is also its band gap.", "The transition across r²SCAN+U+rVV10's least direct gap, at the zone-boundary point k = (0.5, −0.5, 0.5), is forbidden or nearly so: its Kane energy 2|p|²/m is under 0.01 eV. The first transition at that point whose mean Kane energy is 1 eV or more lies 2.75 eV higher.", "Direct absorption that is under 1 per μm, but can still matter in a thick piece, begins at the least direct gap of 4.44 eV.", "Some polarisation reaches 1 per μm at 6.85 eV, and at 7.06 eV all of them do, a spread of 0.21 eV. The first polarisation lies at 51° from c and the last at 38° from b, 88° apart.", "Up to 11 eV, the mean ε₂, smoothed by 0.1 eV, has 6 peaks, of which the lowest in energy and the most prominent are 1.9 at 7.1 eV, 1.6 at 8.0 eV, 1.2 at 9.1 eV and 2.3 at 10.8 eV.", "The remaining notes are on the crystal's structure and ground state.", "Its volume ends 6% smaller than in the measured structure from which it began. The calculation leaves out thermal and zero-point expansion.", "The magnetic order is undecided, since the lowest states are too close to rank with confidence.", "The gap depends on the order: in r²SCAN+U+rVV10 and on the same k-points, another state, with opposed spins and no net moment, has a gap that is 0.07 eV wider."]}, "run_times": {"this_property": ["HSE06 single point with band energies (50 atoms, 3×3×3 k-mesh, bands at 7 k-points, spin-polarised): 63 s on 16 vCPUs (AMD EPYC).", "r²SCAN+U+rVV10 single point with independent-particle optics (50 atoms, 120 k-points, 60-point k-mesh for the optics, 202 bands, k·p interpolation between the k-points, spin-polarised): 92 s on 16 vCPUs (AMD EPYC).", "r²SCAN+U+rVV10 single point with independent-particle optics (50 atoms, 120 k-points, 1 k-point for the optics, 76 empty bands, spin-polarised): 99 s on 16 vCPUs (AMD EPYC).", "Together these used 68 vCPU-minutes."]}}